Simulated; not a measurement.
{"step": "HCO* → CO* + H*", "face": "NbSi₂(10-12)", "about": "Part of a network of reactions for the thermal atomic layer deposition of NbSi2 on itself. The slab was cut from the crystal at rev-vdW-DF2's lattice (a = 4.810, c = 6.607 Å), and is 7.6 Å thick, with its lowest 52% of atoms held and Si outermost. In rev-vdW-DF2 it had the lowest surface energy, by only 1 to 3%, of 24 endings of 6 low-index faces that aren't polar, each in its smallest cell, at chemical potentials midway between those of the film's equilibria with its two neighbouring solids. In rev-vdW-DF2's tests of this slab with Cl, CO and an adatom, a finer k-mesh than the energies' moved an energy of adsorption by up to 0.006 eV (0.5%), a wider cell (where the site was the same) by 0.01 eV (1.0%), and more held layers by 0.03 eV (2.5%), where the percentages are of those energies' mean size.", "method": "Plane-wave PAW DFT in our DFT code. rev-vdW-DF2 made the structures and vibrations, from starts that learned potentials proposed, and r²SCAN+rVV10, optB88-vdW and RPBE are single points on those structures. optB88-vdW is close kin to rev-vdW-DF2, so their agreement shows little, and RPBE has no dispersion, so it binds large fragments too weakly. A star marks what is adsorbed. Each fragment is alone in its cell on a clean face, where a film that grows is crowded and rough. Energies are electronic, with no zero-point energy unless they say so. The slab is Nb27Si60, with its lowest 45 atoms held, in a cell of 1.53 nm² by 22.5 Å, with a dipole correction. Its k-mesh is 2×2 shifted for structures and 3×3 shifted for energies, which are extrapolated from a Gaussian smearing of 0.2 eV. Each energy had a search for lower electronic states. rev-vdW-DF2's also tested for a magnet, and the other methods have spin only where it found one. Wavenumbers are with the slab held still, so by the reduced mass the stretch of a bond to one of its atoms is too low, by up to about half where that atom is much the lighter. Reactants and products are each at their lowest found, and apart, from runs that aren't among those timed here. Atoms count as bonded within 1.22 times the sum of their covalent radii plus 0.1 Å, and hollows of different stacking aren't told apart.", "search": "The learned potential PET-MAD began 18 scans and 40 guesses with the bonds half made, and refined the lowest, which it also tried at 24 other places. Another learned potential climbed from 32 copies of the lowest tops. DFT tried 4 of the lowest paths, and a lower one may exist. Moves between sites and conformers are taken to be faster than the step. One calculator jumped between all these structures, which is the likely cause of any warning on its trajectory's energy.", "known_errors": ["Against 15 barriers of small molecules on Ru, Rh, Ir and NiAl, derived from measurements (three are those of functionals that match molecular beams, one of them RPBE), the mean absolute error was 0.41 eV (46% of the mean size) in rev-vdW-DF2, 0.50 (55%) in r²SCAN+rVV10, 0.35 (39%) in optB88-vdW and 0.16 (18%) in RPBE. On average rev-vdW-DF2 put the 7 from the gas 0.56 eV (77%) too low, the 5 splittings on the surface 0.29 eV (31%) too low and the 3 recombinations 0.28 eV (22%) too high. In rev-vdW-DF2, 29 differences between them of over 0.2 eV (0.87 on average) were 58% off, and 86% had the right sign. So rev-vdW-DF2 missed our pass mark (0.2 eV and 25%, with differences under 50% off and 85% right in sign). RPBE met it. Trends between faces are barely tested. No measured case had a halogen, a precursor or a large ligand, or was on Mo or a silicide.", "A random 162 steps were searched again on PET-MAD alone, about three times as hard and from another seed. In rev-vdW-DF2 its top was over 0.1 eV lower (about 14% of a typical barrier) in 24, and that much higher in 11. Only 10 of the lower ones were converged saddles that lead to the products, and those were at most 0.5 eV lower.", "As a test of the program alone, VASP made r²SCAN+rVV10 single points on the same structures for 1099 steps of smaller fragments without spin. Its barriers differed from our DFT code's by a mean 0.004 eV (0.6% of their mean size), and by at most 0.03."], "outcome": "The top is a saddle that was converged on DFT's forces, with a negative curvature along its mode. DFT relaxations from its two sides gave the structures before and after it. Those could stop at 0.05 eV/Å, so either may be a shelf and no true minimum.", "top_above_the_reactants_eV": {"rev-vdW-DF2": 1.08, "r²SCAN+rVV10": 1.22, "optB88-vdW": 1.12, "RPBE": 1.14, "range": "0.14 eV, 12% of their mean size (0.14 eV without RPBE)"}, "reaction_energy_eV": {"rev-vdW-DF2": -0.23, "r²SCAN+rVV10": -0.23, "optB88-vdW": -0.21, "RPBE": -0.54, "range": "0.33 eV, 109% of their mean size (0.02 eV without RPBE)", "signs": "agree"}, "rates": {"about": "By transition-state theory, at kT/h over the highest in free energy of the top and the two sides, with no tunnelling, diffusion or count of equivalent paths. Where two fragments meet, a constant is per site, and is to be multiplied by both coverages. The adsorbate's atoms vibrate harmonically on a rigid slab, with imaginary modes and those under 50 cm⁻¹ raised to that, which understates the entropy of what is loosely bound.", "°C": [200, 300, 400], "forward": {"rev-vdW-DF2_zero_point_change_to_the_top_eV": -0.16, "rev-vdW-DF2_prefactor_over_the_top_at_300_°C_per_s": "1.6e+13", "log10_rate_constant_per_s": {"rev-vdW-DF2": [3.4, 5.2, 6.4], "r²SCAN+rVV10": [1.9, 3.9, 5.4], "optB88-vdW": [2.9, 4.8, 6.1], "RPBE": [2.7, 4.6, 5.9], "range": [1.5, 1.3, 1.0], "range_without_RPBE": [1.5, 1.3, 1.0]}}, "backward": {"rev-vdW-DF2_zero_point_change_to_the_top_eV": -0.07, "rev-vdW-DF2_prefactor_over_the_top_at_300_°C_per_s": "7.4e+11", "log10_rate_constant_per_s": {"rev-vdW-DF2": [-1.3, 1.0, 2.6], "r²SCAN+rVV10": [-2.8, -0.2, 1.6], "optB88-vdW": [-1.6, 0.8, 2.4], "RPBE": [-5.3, -2.3, -0.2], "range": [4.0, 3.3, 2.8], "range_without_RPBE": [1.5, 1.2, 1.0]}}}, "in_rev-vdW-DF2": {"apart": {"HCO*": "C to 1 Nb and 1 Si; O to 1 Nb and 1 Si", "CO*": "C to 1 Nb", "H*": "H to 1 Nb and 1 Si"}, "along_the_path": {"before": {"eV_against_the_top_on_the_structures_mesh": -0.85, "parting_C1–H2_Å": 1.1, "bonded": "C to 1 Nb and 1 Si; O to 2 Nb"}, "top": {"eV_against_the_top_on_the_structures_mesh": 0.0, "parting_C1–H2_Å": 1.63, "bonded": "C to 2 Nb and 1 Si; H to 1 Nb; O to 2 Nb"}, "after": {"eV_against_the_top_on_the_structures_mesh": -0.39, "parting_C1–H2_Å": 2.43, "bonded": "C to 2 Nb and 1 Si; H to 2 Nb; O to 2 Nb"}}, "at_the_top": {"bonds_to_the_slab_Å": {"C1–Si(s)": [1.86], "C1–Nb(s)": [2.19, 2.41], "H2–Nb(s)": [1.92], "O3–Nb(s)": [2.3, 2.33]}, "own_bonds_Å": {"C1–O3": 1.31}, "bader_charge_e": -1.59, "bader_charges_e": {"C1": -0.33, "H2": -0.18, "O3": -1.08}, "work_function_eV": {"clean": 4.98, "with_it": 4.88}, "d_band_centre_of_the_bonded_atoms_when_clean_eV": 0.6, "largest_move_of_a_slab_atom_Å": 1.14, "wavenumbers_cm-1": "1020i 252 256 317 379 577 722 1208 1317", "structure_Å": "C1 0.00 0.00 -0.01; H2 1.31 -0.96 0.11; O3 0.27 1.23 0.36; Nb(s) -1.11 1.54 -1.48; Nb(s) 1.84 0.42 -1.12; Si(s) -1.58 -0.98 -0.07"}}, "notes_on_the_results": {"doubts": ["The top moves an atom of the slab by 1.14 Å, so it doesn't simply lie on the face as that was cut."]}, "run_times": ["a search for a fragment's poses with the learned potential PET-MAD (90 atoms): 200 s on 16 vCPUs (Intel Xeon).", "a search for a step's saddles with the learned potential PET-MAD (90 atoms): 507 s on 16 vCPUs (AMD EPYC).", "rev-vdW-DF2 search for a saddle and its ends in our DFT code, with the learned potential PET-MAD choosing the steps, 2 runs (90 atoms): 622 to 940 s each on 16 vCPUs (AMD EPYC, Intel Xeon).", "rev-vdW-DF2 relaxation of a slab in our DFT code (87 atoms): 33 s on 16 vCPUs (AMD EPYC).", "rev-vdW-DF2 single point on a slab in our DFT code, with a search for lower electronic states, 3 runs (87 to 90 atoms): 16 to 199 s each on 16 vCPUs (AMD EPYC).", "r²SCAN+rVV10 single point on a slab in our DFT code, with a search for lower electronic states, 2 runs (87 to 90 atoms): 121 to 126 s each on 16 vCPUs (AMD EPYC).", "optB88-vdW single point on a slab in our DFT code, with a search for lower electronic states, 2 runs (87 to 90 atoms): 36 to 45 s each on 16 vCPUs (AMD EPYC).", "RPBE single point on a slab in our DFT code, with a search for lower electronic states, 2 runs (87 to 90 atoms): 31 to 34 s each on 16 vCPUs (AMD EPYC).", "searches for saddles and their ends with a learned potential, and not DFT (90 atoms): 7 s on one shared H100.", "rev-vdW-DF2 force constants of an adsorbate by finite differences in our DFT code (90 atoms): 256 s on 16 vCPUs (AMD EPYC)."]}